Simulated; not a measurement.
{"material": "amorphous SiO₂/largely crystalline HfO₂ with an oxide layer of Ta, at 3.6×10¹⁴ cations/cm²", "family": "thinner and thicker dipole layers between amorphous silica and largely crystalline hafnia", "design": {"dopant": "Ta", "codopant": null, "share": 50, "cations": 4}, "added_cations_1e14_per_cm2": {"Ta": 3.63}, "method": "Learned potentials made this structure. NEP89 quenched the two films, and PET-MAD relaxed them, and then, with every mass set to 25 u, melted the middle of the stack at 5000 K, held it at 3200 K for 4.5 ps, cooled it to 1400 K in 9 ps and then to 100 K, and relaxed it. r²SCAN at 500 eV (PAW, Γ point, dipole correction) then relaxed it for up to 12 steps, towards 0.12 eV/Å. Atoms tagged 0 stayed where the potentials put them, and those tagged 2 moved as one body. The undoped stacks' and crystalline oxides' values were calculated beforehand in the DFT code, with the same PAW files. A threshold shift is the vacuum step of a blank, which is the same stack with a layer of HfO₂, less this stack's. The blank's layer has as many cations as this one. What HSE06 adds to the blank is taken from a blank with eight. No cell was tested for whether bonds still join the silica to the hafnia.", "check_against_measurements": "At this dose the method failed its check. With La, Al and Y, mean shifts from the blank were 0.165 V off, where predicting no shift gives 0.166, though the three came out in the measured order. From the stack with no layer, which wasn't the check's zero, they were 0.05 V off. The measured values were interpolated or scaled from other doses, and the other elements and quantities are unchecked at this one. Measured with Ta alone, in other stacks: about +0.1 V from a cap of unknown dose (Sato et al., VLSI Symposium 2008).", "limits": "There is no silicon channel, gate metal or fixed charge, and the layer was put at the interface by hand. The potentials have no explicit long-range electrostatics. PET-MAD's energies favour large dipoles more than r²SCAN's do, so it probably exaggerates differences between layers. The slab's free faces can set its gap. The melt's height is fixed by an assumed volume for each oxide, which the added thickness mostly repeats.", "note": "This is one small glass. Its step scatters from glass to glass by 0.6 to 1.2 V, depending on the layer, so only the mean of many is a prediction. A state's shares are as the DFT code divides it among the atoms, and another division would give other shares.", "zero_of_the_shifts": "The blank only adds HfO₂ to HfO₂, which should shift nothing, yet its vacuum step lies 0.21 ± 0.05 V from that of the stack with no layer, for an unknown cause. So the zero of these shifts is unsure by about that much, and those from the blank were mostly more negative than the measured ones.", "threshold_shift_of_all_cells_V": {"mean": -0.264, "standard_error": 0.068, "cells": 128, "mean_from_the_stack_with_no_layer": -0.051}, "r2SCAN": {"vacuum_step_hafnia_less_silica_eV": -0.27, "slab_gap_eV": 3.647, "highest_filled_state_shares": {"O": 0.95, "Si": 0.0, "Hf": 0.05, "Ta": 0.0}, "lowest_empty_state_shares": {"O": 0.38, "Si": 0.01, "Hf": 0.02, "Ta": 0.59}, "threshold_shift_V": -0.919, "largest_force_left_eV_per_angstrom": 0.098, "dopants": {"Ta": {"effective_coordination_number": 4.51, "oxygen_bond_angstrom": 1.901, "share_of_its_oxygens_on_Si": 0.35, "share_of_its_oxygens_on_Hf": 0.59}}, "Si_O_Si_bridges": 45, "oxygens_on_one_Si": 6, "O_O_bonds": 0}, "structure_from_the_learned_potentials": {"cell_angstrom": [10.5, 10.5, 28.0], "elements": "O O Si O O O O O O O Si O O O Si Si O O Si Si O O Si Si O O Si O Si Si O Si Si Si Si Si O Si Si O Si O Si O O O O O Si O O O O O O Si O O O O O O O Si O O Si O O O O O O Hf Hf Hf O O O Hf O O O O O Hf O O O Hf Hf Hf O O O Hf O O O O O Hf O O O O O O O Hf O O O O Hf O Hf O O Hf Hf O O O Hf O O O O O Hf O Hf Hf Hf Hf O Hf O O O Hf O Hf O O Ta Ta O O O O O Ta Ta O O O", "tags": "10100010110100101111011010000011100011111111101011110000100000100001011122112221211122111112122221211212212122121111121221112222222111121112222111111111111111", "positions_angstrom": [[8.508, 8.894, 9.915], [10.096, 2.97, 6.004], [1.117, 9.74, 11.382], [10.276, 7.886, 8.127], [8.275, 9.634, 7.484], [0.673, 5.413, 7.245], [8.44, 5.126, 10.232], [6.567, 9.819, 5.339], [1.018, 6.426, 9.686], [1.718, 0.242, 12.528], [7.968, 6.648, 6.353], [8.179, 7.483, 15.554], [10.433, 0.871, 7.548], [6.603, 4.826, 8.345], [6.245, 7.43, 11.82], [10.237, 1.318, 5.994], [4.497, 4.163, 12.923], [4.501, 5.579, 17.478], [7.991, 1.941, 11.987], [1.772, 5.226, 10.424], [8.426, 7.992, 5.497], [3.89, 2.529, 11.027], [5.185, 3.291, 11.648], [3.906, 7.888, 7.903], [2.924, 6.095, 11.243], [9.047, 0.356, 5.369], [1.273, 0.52, 8.379], [5.052, 3.951, 6.523], [8.095, 9.594, 5.871], [8.754, 8.41, 8.435], [5.842, 4.367, 10.687], [3.416, 7.674, 10.977], [3.153, 2.74, 9.58], [2.573, 0.771, 5.839], [4.541, 2.48, 6.974], [5.128, 10.182, 6.004], [2.138, 8.506, 11.446], [2.131, 0.865, 14.0], [8.558, 9.373, 11.448], [7.468, 8.424, 12.195], [6.87, 5.309, 9.864], [4.724, 8.008, 11.887], [3.272, 3.662, 13.97], [2.682, 4.279, 9.492], [0.456, 4.281, 10.81], [2.347, 10.496, 7.275], [6.402, 2.342, 12.113], [4.578, 6.407, 7.754], [9.524, 3.924, 10.044], [0.723, 1.524, 14.537], [6.476, 6.808, 10.334], [8.831, 2.655, 10.784], [7.896, 7.128, 7.922], [5.435, 1.147, 6.686], [3.135, 2.264, 6.178], [9.962, 4.317, 6.966], [8.029, 0.372, 11.662], [4.354, 2.448, 8.58], [2.32, 7.533, 7.664], [6.473, 6.124, 5.996], [8.878, 5.3, 6.243], [1.109, 0.936, 5.158], [3.911, 8.197, 9.5], [0.96, 6.769, 8.139], [9.624, 3.639, 8.413], [4.681, 8.892, 6.889], [5.628, 5.337, 7.146], [1.891, 1.854, 9.125], [3.78, 10.468, 5.08], [10.122, 9.303, 11.881], [3.057, 2.153, 13.608], [1.008, 10.153, 9.768], [5.769, 5.627, 20.91], [7.024, 2.125, 22.491], [8.518, 3.664, 17.723], [5.943, 2.045, 18.82], [8.492, 5.629, 21.096], [5.77, 2.126, 20.909], [5.732, 0.376, 22.866], [3.621, 7.558, 17.182], [5.73, 7.382, 22.865], [1.924, 0.352, 18.922], [9.896, 0.462, 19.288], [10.171, 6.112, 16.74], [0.477, 3.878, 22.857], [9.609, 7.378, 21.384], [2.004, 7.115, 18.611], [9.949, 7.25, 19.222], [1.791, 4.875, 16.84], [3.3, 0.377, 17.266], [8.591, 0.322, 17.694], [7.026, 9.124, 22.491], [7.415, 9.206, 17.382], [3.245, 2.128, 21.105], [5.773, 9.122, 20.908], [9.607, 3.877, 21.383], [0.478, 0.377, 22.858], [7.119, 7.358, 19.016], [8.494, 9.126, 21.097], [4.594, 3.785, 19.285], [7.418, 2.062, 17.332], [4.356, 7.38, 21.395], [2.265, 9.099, 17.264], [8.174, 7.376, 22.914], [2.919, 3.878, 22.917], [4.614, 7.481, 19.171], [5.731, 3.88, 22.866], [1.95, 3.872, 19.085], [8.172, 3.878, 22.91], [1.769, 9.126, 22.491], [9.889, 3.905, 19.151], [0.477, 7.377, 22.858], [10.089, 5.95, 14.145], [9.956, 9.164, 17.437], [5.988, 5.658, 18.838], [4.589, 0.365, 19.21], [0.859, 2.06, 18.767], [0.52, 5.622, 20.901], [6.952, 4.806, 14.972], [1.77, 5.625, 22.49], [7.026, 5.628, 22.491], [2.173, 2.14, 17.178], [4.741, 9.236, 17.164], [7.044, 3.885, 19.072], [9.608, 0.378, 21.385], [3.242, 9.13, 21.105], [2.918, 0.378, 22.92], [3.243, 5.629, 21.104], [0.517, 2.125, 20.903], [8.174, 0.376, 22.912], [4.358, 0.378, 21.396], [7.139, 0.388, 19.175], [8.598, 7.604, 17.629], [0.924, 9.024, 18.76], [5.95, 9.186, 18.812], [4.359, 3.88, 21.394], [7.784, 5.565, 17.309], [3.448, 3.737, 17.583], [4.666, 2.092, 17.25], [0.519, 9.123, 20.903], [8.49, 2.127, 21.097], [1.771, 2.127, 22.489], [2.917, 7.378, 22.918], [0.811, 5.561, 18.737], [4.916, 6.994, 15.401], [2.881, 0.157, 15.203], [8.626, 5.756, 15.325], [5.36, 5.544, 14.465], [8.684, 0.44, 15.549], [6.234, 6.258, 12.931], [9.194, 3.806, 15.713], [4.091, 4.155, 15.295], [1.951, 4.582, 13.96], [1.176, 5.778, 15.298], [9.528, 1.955, 15.096], [2.276, 7.172, 15.444], [8.688, 2.292, 13.404], [9.97, 2.0, 17.206]]}, "structure_after_r2SCAN": {"cell_angstrom": [10.5, 10.5, 28.0], "elements": "O O Si O O O O O O O Si O O O Si Si O O Si Si O O Si Si O O Si O Si Si O Si Si Si Si Si O Si Si O Si O Si O O O O O Si O O O O O O Si O O O O O O O Si O O Si O O O O O O Hf Hf Hf O O O Hf O O O O O Hf O O O Hf Hf Hf O O O Hf O O O O O Hf O O O O O O O Hf O O O O Hf O Hf O O Hf Hf O O O Hf O O O O O Hf O Hf Hf Hf Hf O Hf O O O Hf O Hf O O Ta Ta O O O O O Ta Ta O O O", "tags": "10100010110100101111011010000011100011111111101011110000100000100001011122112221211122111112122221211212212122121111121221112222222111121112222111111111111111", "positions_angstrom": [[8.47, 8.804, 9.92], [10.096, 2.97, 6.004], [1.084, 9.654, 11.324], [10.276, 7.886, 8.127], [8.275, 9.634, 7.484], [0.673, 5.413, 7.245], [8.409, 5.062, 10.266], [6.567, 9.819, 5.339], [1.025, 6.381, 9.671], [1.766, 0.124, 12.433], [7.968, 6.648, 6.353], [8.187, 7.074, 15.456], [10.433, 0.871, 7.548], [6.603, 4.826, 8.345], [6.195, 7.368, 11.838], [10.237, 1.318, 5.994], [4.493, 3.981, 12.884], [4.507, 5.159, 17.44], [8.023, 1.828, 11.945], [1.766, 5.189, 10.434], [8.426, 7.992, 5.497], [3.909, 2.404, 11.004], [5.21, 3.173, 11.606], [3.906, 7.888, 7.903], [2.937, 6.044, 11.238], [9.047, 0.356, 5.369], [1.273, 0.52, 8.379], [5.052, 3.951, 6.523], [8.095, 9.594, 5.871], [8.754, 8.41, 8.435], [5.81, 4.28, 10.649], [3.406, 7.629, 10.964], [3.155, 2.695, 9.591], [2.573, 0.771, 5.839], [4.541, 2.48, 6.974], [5.128, 10.182, 6.004], [2.063, 8.389, 11.362], [2.216, 0.593, 13.949], [8.519, 9.286, 11.447], [7.45, 8.328, 12.213], [6.843, 5.258, 9.882], [4.695, 8.001, 11.883], [3.335, 3.35, 13.938], [2.681, 4.229, 9.52], [0.444, 4.256, 10.812], [2.347, 10.496, 7.275], [6.452, 2.278, 12.086], [4.578, 6.407, 7.754], [9.516, 3.884, 10.053], [0.835, 1.301, 14.481], [6.428, 6.748, 10.348], [8.859, 2.582, 10.764], [7.896, 7.128, 7.922], [5.435, 1.147, 6.686], [3.135, 2.264, 6.178], [9.962, 4.317, 6.966], [7.961, 0.278, 11.546], [4.354, 2.448, 8.58], [2.32, 7.533, 7.664], [6.473, 6.124, 5.996], [8.878, 5.3, 6.243], [1.109, 0.936, 5.158], [3.916, 8.187, 9.498], [0.96, 6.769, 8.139], [9.624, 3.639, 8.413], [4.681, 8.892, 6.889], [5.628, 5.337, 7.146], [1.884, 1.833, 9.13], [3.78, 10.468, 5.08], [10.09, 9.256, 11.862], [3.257, 1.816, 13.63], [0.977, 10.112, 9.728], [5.816, 5.192, 20.815], [7.071, 1.69, 22.397], [8.546, 3.251, 17.641], [5.978, 1.623, 18.717], [8.539, 5.194, 21.002], [5.817, 1.691, 20.814], [5.779, -0.058, 22.771], [3.656, 7.158, 17.143], [5.777, 6.947, 22.771], [1.955, -0.076, 18.83], [9.935, 0.031, 19.174], [10.2, 5.733, 16.646], [0.524, 3.443, 22.763], [9.656, 6.943, 21.29], [2.03, 6.694, 18.54], [9.979, 6.823, 19.126], [1.779, 4.422, 16.757], [3.32, -0.046, 17.19], [8.63, -0.102, 17.575], [7.073, 8.689, 22.397], [7.448, 8.787, 17.278], [3.292, 1.693, 21.011], [5.82, 8.688, 20.813], [9.654, 3.443, 21.289], [0.525, -0.058, 22.764], [7.154, 6.929, 18.918], [8.541, 8.692, 21.003], [4.642, 3.341, 19.188], [7.455, 1.65, 17.222], [4.403, 6.945, 21.301], [2.281, 8.673, 17.169], [8.221, 6.941, 22.82], [2.966, 3.443, 22.823], [4.655, 7.07, 19.081], [5.778, 3.445, 22.772], [1.996, 3.455, 19.01], [8.218, 3.443, 22.815], [1.816, 8.692, 22.396], [9.929, 3.482, 19.057], [0.524, 6.942, 22.764], [10.14, 5.571, 14.05], [9.982, 8.731, 17.334], [6.029, 5.227, 18.75], [4.631, -0.047, 19.12], [0.896, 1.644, 18.684], [0.567, 5.187, 20.807], [7.01, 4.465, 14.717], [1.817, 5.19, 22.395], [7.073, 5.193, 22.396], [2.202, 1.722, 17.102], [4.764, 8.843, 17.096], [7.092, 3.46, 18.993], [9.654, -0.056, 21.291], [3.289, 8.695, 21.011], [2.965, -0.057, 22.826], [3.29, 5.194, 21.009], [0.564, 1.691, 20.809], [8.22, -0.059, 22.818], [4.405, -0.056, 21.302], [7.188, -0.027, 19.063], [8.624, 7.179, 17.531], [0.938, 8.603, 18.668], [5.996, 8.772, 18.72], [4.406, 3.445, 21.3], [7.79, 5.129, 17.18], [3.48, 3.319, 17.504], [4.696, 1.679, 17.146], [0.566, 8.688, 20.809], [8.537, 1.692, 21.002], [1.818, 1.692, 22.395], [2.964, 6.943, 22.824], [0.848, 5.137, 18.664], [5.028, 6.662, 15.47], [2.885, -0.245, 15.11], [8.668, 5.36, 15.209], [5.397, 5.284, 14.414], [8.796, 0.05, 15.425], [6.13, 6.156, 12.895], [9.238, 3.436, 15.646], [4.144, 3.862, 15.251], [1.962, 4.168, 13.889], [1.208, 5.379, 15.236], [9.608, 1.6, 15.033], [2.366, 6.726, 15.361], [8.768, 2.039, 13.35], [10.006, 1.607, 17.118]]}, "run_times": ["melt and quench of 2 cells with the learned potential PET-MAD, 64 runs (158 atoms): 1,997 to 5,531 s each on 4 vCPUs (AMD EPYC, Intel Xeon).", "r²SCAN relaxation, 128 runs (158 atoms): 118 to 1,079 s each on 16 vCPUs (AMD EPYC, Intel Xeon).", "HSE06 single point, 4 runs (158 atoms): 459 to 984 s each on 16 vCPUs (AMD EPYC, Intel Xeon)."]}